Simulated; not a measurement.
{"formula": "BaBiSbO6", "space_group": "P-31c", "property": "lattice thermal conductivity", "of": {"temperature_K": 300}, "method": {"name": "the phonons' Boltzmann equation with three-phonon, four-phonon and isotope scattering, and wave-like tunnelling between branches, on forces from r²SCAN", "program": "The DFT code, phono3py 4.13 and FourPhonon 1.3, with our own scripts for the force constants", "known_error": "In our test of r²SCAN near 300 K on 44 crystals that are bonded in three dimensions, it lay typically 13% above single crystals' measured values and 50% above polycrystals', and one in ten was off by a factor of 2."}, "notes": ["Bi and Sb are ordered here on sites with like surroundings, over which a real sample may mix them at random. The conductivity is the ordered model's. Scattering by disorder is left out, so the disordered alloy's may be several times lower, above all where it mixes unlike masses.", "The conductivity is a mean over directions, for the perfect lattice as it is at 0 K, whether or not that survives to this temperature.", "The force constants were fitted to the forces in 78 randomly displaced supercells, with Born charges found by perturbation theory with r²SCAN.", "The strongest bonds set the cubic forces' share, which says little of a loosely held atom.", "The carriers' medians are weighted by the heat that each mode carries, and that of the free path needn't be the product of the other two. These medians follow whichever modes still carry the heat, so more scattering can raise them.", "Branches are counted from the lowest at each wavevector.", "The phonons' mesh has 405 wavevectors, and a listed mode's share of the heat is that of all its equivalent wavevectors together. The modes nearest Γ also stand for the longer waves that the mesh misses, so their shares, and those of the lowest frequencies, depend on the mesh.", "Tunnelling between branches is in the conductivity, and is left out of the shares of the heat and of the medians.", "Wavevectors q are in the reciprocal axes of the conventional cell.", "The vibrations are calculated without spin–orbit coupling, which can shift them with such heavy atoms.", "The remaining notes are on the crystal's structure and ground state.", "The gap in r²SCAN is typically 20 to 30% too narrow, by our tests."], "caution": "Some of these results are doubtful; see the notes after them.", "values": {"conductivity_W_per_m_K": 4.9, "conductivity_by_axis_W_per_m_K": {"a": 5.8, "b": 5.8, "c": 3.1}, "isotopically_pure_conductivity_W_per_m_K": 4.9, "conductivity_in_100_nm_grains_W_per_m_K": 3.5, "conductivity_by_axis_within_one_100_nm_grain_W_per_m_K": {"a": 4.3, "b": 4.3, "c": 2.0}, "frequency_below_which_heat_is_carried_in_100_nm_grains_cm-1": {"50%": 60, "90%": 231}, "percent_of_heat_by_the_lowest_three_branches_in_100_nm_grains": 41, "lattice_thermal_diffusivity_mm2_per_s": 2.5, "isochoric_heat_capacity_MJ_per_m3_K": 1.94, "heat_carriers": {"median_free_path_nm": 26, "median_speed_km_per_s": 2.2, "median_lifetime_ps": 13, "percent_of_heat_capacity_that_carries_half_the_heat": 2.5}, "frequency_below_which_heat_is_carried_cm-1": {"50%": 54, "90%": 211}, "percent_of_heat_by_frequency_cm-1": {"0 to 25": 13, "25 to 50": 33, "50 to 75": 24, "75 to 100": 10, "100 to 125": 3, "125 to 150": 4, "150 to 175": 1, "175 to 200": 1, "200 to 225": 2, "225 to 250": 4, "over 250": 5}, "percent_of_heat_by_branch": {"1": 15, "2": 17, "3": 18, "4": 12, "5": 10, "6": 4, "7 to 54": 25}, "modes_that_carry_the_most_heat": [{"branch": 3, "at": "q = (1/9, 0, 0)", "equivalent_wavevectors": 6, "frequency_cm-1": 42, "speed_km_per_s": 5.2, "lifetime_ps": 32, "percent_of_heat": 7.4}, {"branch": 4, "at": "q = (1/9, 0, 1/5)", "equivalent_wavevectors": 12, "frequency_cm-1": 46, "speed_km_per_s": 4.6, "lifetime_ps": 15, "percent_of_heat": 4.3}, {"branch": 3, "at": "q = (0, 0, 1/5)", "equivalent_wavevectors": 2, "frequency_cm-1": 22, "speed_km_per_s": 3.7, "lifetime_ps": 120, "percent_of_heat": 3.5}, {"branch": 1, "at": "q = (1/9, 0, 1/5)", "equivalent_wavevectors": 12, "frequency_cm-1": 22, "speed_km_per_s": 2.5, "lifetime_ps": 40, "percent_of_heat": 3.4}, {"branch": 2, "at": "q = (1/9, 0, 1/5)", "equivalent_wavevectors": 12, "frequency_cm-1": 24, "speed_km_per_s": 2.8, "lifetime_ps": 29, "percent_of_heat": 3.1}, {"branch": 5, "at": "q = (1/9, 0, 2/5)", "equivalent_wavevectors": 12, "frequency_cm-1": 55, "speed_km_per_s": 3.8, "lifetime_ps": 11, "percent_of_heat": 1.8}, {"branch": 2, "at": "q = (1/9, 0, 0)", "equivalent_wavevectors": 6, "frequency_cm-1": 23, "speed_km_per_s": 2.9, "lifetime_ps": 22, "percent_of_heat": 1.6}, {"branch": 5, "at": "q = (1/9, 1/9, 0)", "equivalent_wavevectors": 6, "frequency_cm-1": 70, "speed_km_per_s": 4.4, "lifetime_ps": 14, "percent_of_heat": 1.6}], "heat_capacity_weighted_anharmonic_linewidth_percent_of_frequency": 1.2, "cubic_forces_at_classical_thermal_displacements_percent_of_harmonic": 14, "four_phonon_percent_of_heat_carrying_phonons_scattering": 6, "tunnelling_percent_of_conductivity": 4}, "structure": {"cell": {"a": 5.469, "c": 11.574}, "sites": [["Ba", "2b", 0, 0, 0], ["Bi", "2c", "1/3", "2/3", 0.25], ["Sb", "2d", "2/3", "1/3", 0.25], ["O", "12i", 0.0149, 0.39, 0.6507]], "relaxed_in": "r²SCAN", "starting_structure": "a calculated one from the Alexandria database"}, "ground_state": {"method": "r²SCAN", "program": "dft", "energy_above_hull_meV_per_atom": 3, "magnetic_order": "none"}, "notes_on_the_results": {"notes": ["The conductivity would be 6% higher without four-phonon scattering, and 1% higher in the relaxation-time approximation.", "Our own correction for the longest sound waves, which phono3py's mesh samples poorly, gives 10% of the conductivity.", "The grains' walls are taken to scatter every phonon. The conductivity in grains includes 0.20 W/(m K) of tunnelling, which was calculated again with the walls' scattering added to the modes' widths. The values by axis within one grain include tunnelling.", "Tunnelling isn't calculated again for the mean values without four-phonon scattering and with one isotope of each element, but is held at 0.20 W/(m K).", "By the fitted force constants, the lowest optical mode at Γ is 49 cm⁻¹, moving the atoms mostly perpendicular to c, with 50% of its kinetic energy on Bi, 28% on Sb and 22% on O; and the lowest mode of the waves that double the cell, at A, is 31 cm⁻¹, moving the atoms mostly perpendicular to c, with 39% of its kinetic energy on Bi, 23% on Sb, 20% on Ba and 18% on O. Under 40 cm⁻¹ the fit can be off by tens of cm⁻¹, and can hide a weak instability. A mode can be low because its atoms are heavy, so these shares needn't show which atom is held most loosely.", "A separate calculation of its harmonic spectrum, by frozen waves, found no imaginary mode at its own wavevectors."]}, "run_times": {"this_property": ["Drawing of randomly displaced supercells: 1 s on 4 vCPUs (AMD EPYC).", "r²SCAN single point, 72 runs: from 6 s (72 atoms, 3 k-points) to 26 s (90 atoms, 6 k-points) on 16 vCPUs (AMD EPYC), summing to 15 min.", "r²SCAN single point, 10 runs (54 atoms): from 15 s (3 k-points) to 21 s (4 k-points) on 4 vCPUs (AMD EPYC), summing to 3.0 min.", "r²SCAN DFPT permittivity and Born charges with their ground state (18 atoms, 75 k-points, further k-points of its own for the field's response): 16 s on 16 vCPUs (AMD EPYC).", "phono3py and FourPhonon, phonon Boltzmann transport with three-phonon scattering and randomly sampled four-phonon processes, after a fit of force constants to given forces (18 atoms, 405 three-phonon q-points): 8.6 min on 16 vCPUs (Intel Xeon).", "Together these used 6.4 vCPU-hours."]}}